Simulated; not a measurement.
{"formula": "BaCr2P2", "space_group": "I4/mmm", "property": "magnetic ground state among collinear orders", "method": {"name": "r²SCAN", "program": "dft", "known_error": "On metals of V to Ni other than oxides and halides in our tests, it told rightly whether a magnet has a net moment or is an antiferromagnet in 82 of 96, made strong magnets' net moments 14% too large on average, and gave moments to 13 of 22 that have no magnetic order. Its competing phases and elements may have used any of our builds. Put on one zero, their energies agreed within 0.13 meV per atom in nine of ten, but about one magnetic run in fifty ended in another state."}, "notes": ["The moments are spins alone, and a site's is that within a sphere whose radius is about 0.4 of its atom's shortest bond.", "Plain r²SCAN's moments in the antiferromagnetic metals that we tested were about right where the measured ones are large, but 1 to 2 μB too high where those are about 2 μB or less. Plain r²SCAN also gives moments, small or large, to many metals that have no magnetic order.", "r²SCAN's large moments on Cr made several metals' volumes over 5% too large in our tests."], "caution": "Some of these results are doubtful; see the notes after them.", "values": {"magnetic_order": "antiferromagnetic", "kind_of_order_is_decided_in_this_method": true, "net_moment_μB_per_formula_unit": 0.0, "site_moments_μB": {"Cr": [2.8, -2.8]}, "list_of_orders": [{"order": "the ground state's order (spins opposed in all of the Cr–Cr pairs at 2.83 Å, all at 6.33 Å and none at 6.37 Å)", "energy_meV_per_magnetic_atom": -87}, {"order": "spins opposed in all of the Cr–Cr pairs at 2.83 Å, all at 6.33 Å and half at 6.37 Å", "energy_meV_per_magnetic_atom": -76}, {"order": "spins opposed in all of the Cr–Cr pairs at 2.83 Å, all at 6.33 Å and all at 6.37 Å", "energy_meV_per_magnetic_atom": -65}, {"order": "spins opposed in none of the Cr–Cr pairs at 2.83 Å, none at 6.33 Å and all at 6.37 Å", "energy_meV_per_magnetic_atom": -1.9}, {"order": "parallel spins", "energy_meV_per_magnetic_atom": 0}]}, "structure": {"cell": {"a": 4.024, "c": 12.7}, "sites": [["Ba", "2a", 0, 0, 0], ["Cr", "4d", 0, 0.5, 0.25], ["P", "4e", 0, 0, 0.3529]], "relaxed_in": "r²SCAN", "starting_structure": "a calculated one, made by putting other elements into a structure from the Materials Project or the Crystallography Open Database and relaxing it with the learned potential PET-OMat"}, "ground_state": {"method": "r²SCAN", "program": "dft", "energy_above_hull_meV_per_atom": 0}, "notes_on_the_results": {"notes": ["By their coarse meshes of k-points, the list's energies can be several meV off.", "Spins are opposed in all of the Cr–Cr pairs at 2.85 Å and in none at 4.02 Å. The spins form alternating (100) layers, 2.0 Å apart.", "This is the lowest state found from nine collinear starts. The list's distances and energies, per Cr, are from rougher runs with fewer k-points, on the structure relaxed from parallel spins. With the two compared states relaxed and with the full k-points, this state lies 129 meV per Cr below parallel spins. The list leaves out further states, from +42 up."]}}